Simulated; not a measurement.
{"material": "amorphous Hf₆₀Ti₃₅Lu₅ oxide", "family": "amorphous high-κ oxides", "design": {"base": "Hf", "second": "Ti", "second_percent": 35, "third": "Lu", "third_percent": 5, "fourth": null, "fourth_percent": 0, "nitrogen": 0}, "nominal_atomic_percent": {"Hf": 20.17, "Lu": 1.68, "O": 66.39, "Ti": 11.76}, "method": "One cell of this glass, which learned potentials quenched from the melt and DFT then relaxed. One cell's values scatter about the glass's. Springs kept the hot anions from pairing. So fast a quench leaves more disorder than a real glass has, and the composition may really crystallise or unmix. VASP then calculated the cells in r²SCAN+rVV10 at one k-point, without spin. A cell counts as relaxed if no force is over 0.15 eV/Å. A learned potential proposes how the ions follow a strain or a field, and directions in which it slides are pinned. That can leave one cell's modulus a fifth too high. The moduli are Voigt's averages, an upper bound. Neighbours are counted within 1.32 times the cation's usual distance to its three nearest anions, and their means are over the cations. The mean bond length averages each kind of bond's median. The formation energy is from the elements' crystals and molecules, whose runs had their own cutoff and k-meshes, with no correction. The electrons' responses are plain r²SCAN's. The spectrum is of independent electrons on a finer mesh, with the empty bands raised by HSE06's shift. Tauc's line is fitted where α is 30,000 to 200,000 per cm, and no gap is given where it ends well below the cells' lowest transitions. The index is at 633 nm, from ε∞ in a finite field, with that spectrum's dispersion.", "check_against_measurements": {"summary": "Against measurements on dense films and bulk glasses of oxides and oxynitrides, this method's mean error, and its root-mean-square error in a change, were: density 1% low and 5% (45 cases); Young's modulus 18% low and 21% (29 cases); index 1% high and 3% (34 cases); dielectric constant κ 3% low and 37% (76 cases); Tauc gap 13% low and 23% (31 cases, and 1 with no value). Over amorphous materials of all sorts, they were 1% high and 2% for 50 bond lengths, and 1% high and 13% for 53 coordination numbers. No formation energy or thermal conductivity was compared.", "properties": {"density": {"bar": "met", "least_change_taken_as_resolved": "12%"}, "Young's modulus": {"bar": "missed, with an error in a change of 21% (23% among films), against a bar of 11% and 64% for predicting no change", "least_change_taken_as_resolved": "26%"}, "refractive index": {"bar": "missed, with an error in a change of 4.1% among films, against a bar of 3.5% and 19% for predicting no change", "least_change_taken_as_resolved": "7%"}, "dielectric constant κ": {"bar": "missed, with an error in a change of 37% (45% among films), against a bar of 15% and 90% for predicting no change", "least_change_taken_as_resolved": "57%"}, "Tauc gap": {"bar": "missed, with an error in a change of 23%, against a bar of 9% and 39% for predicting no change", "least_change_taken_as_resolved": "26%"}, "mean bond length": {"bar": "missed, with an error in a change of 2.7% among films, against a bar of 2% and 22% for predicting no change", "least_change_taken_as_resolved": "4%"}, "mean coordination number": {"bar": "missed, with an error in a change of 13% (15% among films), against a bar of 10% and 69% for predicting no change", "least_change_taken_as_resolved": "17%"}}}, "atoms_in_the_cell": {"Hf": 20, "Lu": 2, "O": 65, "Ti": 11}, "density_g_per_cm3": 7.662, "youngs_modulus_gpa": 125.331, "mean_coordination": 6.152, "mean_bond_length_angstrom": 2.065, "formation_energy_ev_per_atom": -3.583, "static_dielectric_constant": 24.177, "refractive_index": 2.186, "tauc_gap_ev": 4.318, "bulk_modulus_gpa": 93.677, "shear_modulus_gpa": 49.072, "electronic_dielectric_constant": 4.592, "hse06_gap_between_levels_at_gamma_ev": 4.239, "failures": [], "structure_from_the_learned_potential": {"cubic_cell_side_angstrom": 10.582, "positions_angstrom": {"Hf": [[0.417, 6.959, 3.159], [5.843, 10.049, 5.206], [2.068, 1.269, 0.168], [5.003, 3.137, 0.322], [8.281, 7.982, 5.655], [7.776, 1.554, 1.973], [10.56, 7.531, 7.762], [1.394, 4.767, 5.688], [5.771, 6.323, 5.116], [0.41, 3.717, 2.67], [3.347, 8.675, 7.393], [8.204, 4.391, 4.29], [3.98, 5.159, 8.224], [6.724, 6.887, 8.327], [4.687, 0.119, 2.415], [0.717, 0.005, 2.579], [8.285, 1.183, 6.907], [9.453, 6.224, 0.364], [1.437, 8.17, 10.275], [6.472, 5.698, 1.209]], "Lu": [[9.564, 0.027, 10.2], [7.876, 8.826, 2.544]], "O": [[0.321, 6.39, 9.573], [4.146, 7.401, 5.943], [2.416, 7.677, 2.593], [7.753, 5.601, 9.839], [5.924, 5.398, 7.171], [2.494, 9.116, 5.548], [7.836, 10.138, 5.76], [6.701, 0.073, 3.301], [4.242, 6.318, 3.705], [0.855, 3.253, 7.284], [0.662, 9.067, 3.817], [2.76, 0.477, 2.054], [2.914, 1.356, 8.862], [0.965, 10.056, 0.6], [10.274, 0.844, 6.65], [9.781, 5.276, 2.032], [6.677, 8.176, 4.281], [10.34, 8.865, 9.242], [6.043, 4.155, 5.003], [1.248, 0.84, 4.422], [2.967, 6.893, 0.214], [0.463, 1.457, 9.391], [8.88, 2.88, 2.998], [6.43, 7.982, 6.634], [10.273, 4.723, 4.391], [4.777, 3.23, 7.716], [4.699, 10.209, 7.06], [7.059, 3.677, 0.85], [4.449, 1.12, 4.311], [7.88, 7.266, 1.115], [2.898, 1.775, 6.444], [3.134, 9.215, 9.624], [9.311, 0.069, 2.314], [0.687, 2.011, 1.644], [1.647, 10.155, 7.407], [5.019, 9.789, 0.644], [7.922, 0.146, 8.656], [1.939, 7.508, 8.157], [5.718, 1.734, 1.665], [3.164, 4.932, 6.439], [1.732, 5.227, 2.237], [7.706, 3.0, 8.241], [6.985, 5.496, 3.089], [9.192, 7.654, 3.792], [5.122, 7.195, 1.284], [8.153, 2.968, 5.795], [7.593, 10.244, 0.679], [2.319, 4.541, 9.188], [1.584, 6.614, 4.822], [4.439, 9.211, 3.805], [3.139, 2.792, 0.618], [6.278, 8.527, 9.496], [7.876, 6.0, 5.496], [4.646, 4.661, 1.699], [1.943, 3.382, 4.163], [5.267, 4.832, 9.814], [5.462, 1.343, 9.465], [4.531, 7.166, 8.586], [0.087, 7.673, 1.239], [10.193, 8.645, 6.138], [6.166, 1.516, 6.511], [0.193, 5.592, 7.152], [8.623, 1.928, 0.159], [8.569, 7.311, 7.728], [9.928, 4.156, 10.012]], "Ti": [[6.472, 10.332, 9.872], [1.258, 1.429, 7.722], [2.821, 1.813, 4.694], [8.187, 3.527, 9.887], [4.486, 1.41, 7.809], [0.639, 4.556, 8.695], [6.393, 3.462, 6.622], [0.841, 9.949, 5.644], [4.491, 8.115, 10.369], [3.178, 7.82, 4.291], [3.407, 6.047, 1.936]]}}, "structure_relaxed_by_dft": {"cubic_cell_side_angstrom": 10.594, "positions_angstrom": {"Hf": [[0.345, 6.904, 3.225], [5.774, 9.592, 5.266], [2.262, 0.805, 0.086], [5.099, 3.066, 0.285], [8.314, 7.939, 5.675], [7.946, 1.404, 2.035], [10.553, 7.492, 7.834], [1.383, 4.859, 5.738], [5.709, 6.194, 4.986], [0.371, 3.67, 2.67], [3.357, 8.734, 7.395], [8.213, 4.422, 4.219], [4.008, 5.238, 8.301], [6.743, 6.955, 8.343], [4.63, 0.394, 2.372], [0.729, 10.557, 2.6], [8.249, 1.14, 6.742], [9.452, 6.213, 0.382], [1.362, 8.168, 10.387], [6.422, 5.722, 1.127]], "Lu": [[9.593, 0.111, 9.899], [7.843, 8.83, 2.539]], "O": [[0.386, 6.344, 9.642], [4.407, 7.739, 5.783], [2.351, 7.653, 2.546], [7.793, 5.673, 9.797], [5.891, 5.53, 7.151], [2.365, 8.934, 5.656], [7.819, 10.135, 5.613], [6.543, 10.54, 3.251], [4.14, 6.345, 3.656], [0.958, 3.286, 7.311], [0.703, 9.022, 3.892], [2.687, 10.455, 1.948], [3.034, 1.414, 8.863], [0.69, 10.057, 0.574], [10.277, 0.847, 6.739], [9.66, 5.204, 2.039], [6.622, 8.008, 4.263], [10.168, 8.71, 9.35], [5.999, 4.116, 5.037], [1.292, 0.785, 4.468], [2.967, 6.945, 0.177], [0.647, 1.466, 9.429], [8.96, 2.853, 3.016], [6.577, 8.22, 6.756], [10.261, 4.913, 4.377], [4.824, 3.352, 7.794], [4.692, 10.245, 7.062], [7.047, 3.771, 0.726], [4.22, 1.704, 3.856], [7.847, 7.219, 1.149], [3.031, 1.837, 6.45], [2.982, 9.443, 9.878], [9.285, 10.572, 2.616], [0.886, 1.937, 1.813], [1.724, 10.243, 7.397], [5.1, 9.898, 0.619], [7.875, 0.188, 8.538], [1.906, 7.705, 8.293], [6.013, 1.745, 1.569], [3.165, 5.16, 6.495], [1.662, 5.193, 2.171], [7.792, 3.078, 8.225], [6.829, 5.423, 3.07], [9.168, 7.659, 3.814], [5.098, 7.257, 1.268], [8.168, 2.994, 5.731], [7.785, 10.224, 0.623], [2.418, 4.463, 9.32], [1.612, 6.633, 4.812], [4.256, 9.468, 3.855], [3.605, 1.968, 0.949], [6.28, 8.572, 9.548], [7.8, 5.974, 5.441], [4.509, 4.62, 1.574], [1.761, 3.459, 4.25], [5.3, 4.951, 9.854], [5.567, 1.405, 9.443], [4.492, 7.302, 8.585], [0.04, 7.618, 1.314], [10.175, 8.648, 6.23], [6.165, 1.648, 6.582], [0.256, 5.576, 7.26], [8.697, 1.944, 0.198], [8.596, 7.108, 7.625], [9.987, 4.153, 10.066]], "Ti": [[6.52, 10.388, 9.922], [1.379, 1.486, 7.737], [2.725, 1.954, 4.699], [8.245, 3.526, 9.892], [4.571, 1.5, 7.745], [0.73, 4.521, 8.8], [6.454, 3.551, 6.68], [0.808, 9.941, 5.679], [4.485, 8.243, 10.45], [3.109, 7.938, 4.202], [3.32, 6.028, 1.886]]}}, "run_times": ["melt and quench on the learned potential PET-MAD-S 1.6 (with VASP's single points, to correct its pressure), 6 runs (98 to 101 atoms): 8,720 to 18,555 s each on 4 vCPUs (AMD EPYC).", "r²SCAN+rVV10 relaxation in VASP, 6 runs (98 to 101 atoms): 823 to 5,444 s each on 16 vCPUs (AMD EPYC, Intel Xeon).", "r²SCAN response to a field in VASP, 4 runs (98 to 101 atoms): 2,016 to 2,716 s each on 16 vCPUs (AMD EPYC).", "r²SCAN+rVV10 force constants in VASP, 4 runs (98 to 101 atoms): 870 to 1,207 s each on 16 vCPUs (AMD EPYC, Intel Xeon).", "r²SCAN+rVV10 elastic constants in VASP, 6 runs (98 to 101 atoms): 1,502 to 3,693 s each on 16 vCPUs (AMD EPYC).", "HSE06 levels in VASP, 4 runs (98 to 101 atoms): 253 to 488 s each on 16 vCPUs (AMD EPYC, Intel Xeon).", "r²SCAN optical spectrum in VASP, 4 runs (98 to 101 atoms): 663 to 1,875 s each on 16 vCPUs (AMD EPYC, Intel Xeon)."]}